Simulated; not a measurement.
{"formula": "ZrTi2C2", "space_group": "R-3m", "property": "surface energy and work function", "of": {"face": "(0 1 -1 2)", "termination": "Ti, with C at 0.65 Å beneath it as cut"}, "method": {"name": "r²SCAN on a slab", "program": "dft", "known_error": "In our r²SCAN tests, work functions were 0.2 eV too low on average and up to 0.7 (37 faces of 16 crystals), and five elements' mean surface energies within 21% of measurement; compounds' are untested."}, "notes": ["The surface stress is rough: in our test on one face of a metal, it went from 0.8 to 1.9 N/m with the mesh and the thickness.", "The slab is bare and stoichiometric. A learned potential (PET-OMat) chose its cut and starting positions, from which r²SCAN relaxed it. A reconstruction may have been missed, and no other thickness was tried."], "values": {"surface_energy_J_per_m2": 2.33, "work_function_eV": 2.75, "tensile_surface_stress_averaged_over_directions_N_per_m": 1.9, "outer_atoms_move_out_from_slab_middle_A": {"Ti": -0.39}}, "structure": {"cell": {"a": 3.184, "c": 22.965}, "sites": [["Zr", "3a", 0, 0, 0], ["Ti", "6c", 0, 0, 0.2246], ["C", "6c", 0, 0, 0.3973]], "relaxed_in": "r²SCAN", "starting_structure": "a calculated one from the Alexandria database", "slab": {"atoms": 30, "thickness_A": 16.1, "surface_cell": {"a": 3.18, "b": 7.87, "gamma": 90.0}}}, "ground_state": {"method": "r²SCAN", "program": "dft", "energy_above_hull_meV_per_atom": 96, "magnetic_order": "none"}, "notes_on_the_results": {"notes": ["The cut breaks 23.9 Ti–Ti (3.18 to 3.23 Å), 16.0 Zr–Ti (3.10 Å), 8.0 Ti–C (2.11 Å), 8.0 Zr–C (2.35 Å) and 8.0 Zr–Zr (3.18 Å) bonds per nm², for the two new faces together."]}, "run_times": {"this_property": ["The learned potential PET-OMat, first guess at the structure, which DFT may not use (5 atoms): 8 s on 4 vCPUs (AMD EPYC).", "The learned potential PET-OMat, screening and relaxations of candidate slabs, 3 runs (at most 112 atoms): from 26 s (1 face) to 1.8 min (14 faces) on 16 vCPUs, summing to 3.4 min.", "r²SCAN relaxation in a fixed cell (10 atoms, 144 k-points, cell with vacuum, 3 steps): 15 s on 4 vCPUs (Intel Xeon 6975P-C).", "r²SCAN single point, 2 runs: 14 s (10 atoms, 289 k-points, cell with vacuum) and 15 s (5 atoms, 2,601 k-points) on 4 vCPUs.", "r²SCAN relaxation in a fixed cell, 3 runs (cell with vacuum): from 40 s (30 atoms, 60 k-points, 5 steps) to 3.6 min (30 atoms, 60 k-points, 21 steps) on 16 vCPUs, summing to 5.4 min.", "r²SCAN single point, 4 runs: from 23 s (30 atoms, 119 k-points, cell with vacuum) to 1.9 min (60 atoms, 63 k-points, cell with vacuum) on 16 vCPUs, summing to 4.7 min.", "r²SCAN single point, 2 runs (5 atoms): 47 s (2,856 k-points) and 48 s (2,975 k-points) on 4 vCPUs (Intel Xeon).", "Together these used 3.7 vCPU-hours.", "These runs were for 4 cuts of its faces together."]}}